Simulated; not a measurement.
{"formula": "LaAg6F12", "space_group": "R-3", "property": "orbital make-up of the electronic states", "method": {"name": "r²SCAN, with Löwdin's projections of the states", "program": "our DFT code", "known_error": "In our tests on 61 crystals, our DFT code and VASP agreed within 0.05 eV on a centre and 1 point on a share nine times in ten, but another choice of orbitals often changes a share by 10 to 60% of itself, and typically moves a centre by 0.1 eV, or by 0.3 for an early metal's d and 0.7 for a metal's p."}, "notes": ["Our DFT code projects the states on free atoms' orbitals, made orthogonal by Löwdin's method, and our own script averages over energy, so counts and shares are approximate.", "A shell's centre is the mean energy of the middle 80% of its filled states, over all its element's atoms, and its marks are the means around their 10% and 90% points. Its count includes its share of the bonds, so a formally empty shell has one too.", "What a shell has below the lowest energy that is counted, as in the 2s bands of N, O and F, is left out, so its count can be short.", "Energies are from the valence-band top, and states are counted down to −12 eV. A shell may have gaps between its marks, so its centre is a mean and needn't be a level. Weight in a distant band can pull a mark far out, and the centre too.", "The shares of the highest filled and the lowest empty state are means over any states that are degenerate with them. Those within 0.3 eV can differ, since a flatter band nearby can outweigh that state.", "The rest of the states lies in shells that aren't named, such as most elements' outer s, or in no orbital, as between the atoms. Most metals' empty p shells aren't projected on, so their neighbours' counts and shares take in part of that weight.", "The d shell of La is wide enough to take in part of the neighbours' states, so its weight in the filled states can be too high.", "The f shell of La is empty in the free atom, so its count is mixed in from other states, and its weight in the filled states depends much on the projection.", "The remaining notes are on the crystal's structure and ground state.", "r²SCAN can choose the wrong magnetic order, or give one to a crystal that really has none."], "caution": "The crystal's structure or ground state is in some doubt; see the notes after the results.", "values": {"filled_shells": {"Ag 4d": {"electrons_per_atom": 9.6, "centre_eV": -1.87, "lower_mark_eV": -4.4, "upper_mark_eV": -0.7}, "La 5d": {"electrons_per_atom": 0.9, "centre_eV": -4.3, "lower_mark_eV": -5.1, "upper_mark_eV": -2.0}, "La 4f": {"electrons_per_atom": 0.2, "centre_eV": -3.34, "lower_mark_eV": -4.5, "upper_mark_eV": -1.1}, "F 2p": {"electrons_per_atom": 5.6, "centre_eV": -3.81, "lower_mark_eV": -5.0, "upper_mark_eV": -1.5}}, "shares_within_0.3_eV_of_the_valence_band_top_percent": {"Ag 4d": 69, "F 2p": 28, "the rest": 2}, "shares_within_0.3_eV_of_the_conduction_band_bottom_percent": {"Ag 4d": 65, "F 2p": 32, "the rest": 3}, "shares_of_the_highest_filled_state_percent": {"Ag 4d": 67, "F 2p": 31, "the rest": 1}, "shares_of_the_lowest_empty_state_percent": {"Ag 4d": 67, "F 2p": 29, "La 5d": 1, "the rest": 3}, "other_spins_edge_below_the_valence_band_top_eV": 0.28, "other_spins_edge_above_the_conduction_band_bottom_eV": 2.31, "top_and_bottom_have_opposite_spins": false}, "structure": {"cell": {"a": 10.339, "c": 9.754}, "sites": [["Ag", "18f", 0.0207, 0.2468, 0.6413], ["La", "3a", 0, 0, 0], ["F", "18f", 0.002, 0.2083, 0.3819], ["F", "18f", -0.0008, 0.8123, 0.1311]], "relaxed_in": "r²SCAN", "starting_structure": "a calculated one from the Alexandria database"}, "ground_state": {"method": "r²SCAN", "program": "our DFT code", "energy_above_hull_meV_per_atom": 79, "magnetic_order": "ferromagnetic"}, "notes_on_the_results": {"notes": ["The remaining notes are on the crystal's structure and ground state.", "Without a U, the gap in r²SCAN of a compound with moments on an open d shell can be several times too narrow."]}, "run_times": {"this_property": ["Our DFT code, r²SCAN single point with density of states (19 atoms, 5×5×5 k-mesh, 9×9×9 k-mesh for the density of states, spin-polarised): 60 s on 16 vCPUs (Intel Xeon)."]}}